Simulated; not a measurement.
{"formula": "La2Pt4AuP3", "space_group": "P-4m2", "property": "electric field gradients and quadrupole couplings", "method": {"name": "r²SCAN", "program": "dft", "known_error": "These runs use's own PAW data, which differ from the ground state's."}, "notes": ["The gradients are for atoms at rest. Vzz is the tensor's principal value of largest size. A coupling is the size of eQVzz/h, for the isotope's tabulated quadrupole moment Q (Stone, IAEA, INDC(NDS)-0833, 2021). A site's number counts its element's sites in the structure's order.", "Spin–orbit coupling is left out, which can move the gradients at and beside Pt and Au. In our tests it moved some heavy elements' by next to nothing, and Bi's in Bi₂Se₃ by over half."], "caution": "Some of these results are doubtful; see the notes after them.", "values": {"sites": {"La": {"Vzz_1e21_V_per_m2": 2.12, "asymmetry": 0.11, "isotope": "139La", "quadrupole_coupling_size_MHz": 10.6, "highest_NQR_line_MHz": 2.26}, "Pt1": {"Vzz_1e21_V_per_m2": null}, "Pt2": {"Vzz_1e21_V_per_m2": null}, "Pt3": {"Vzz_1e21_V_per_m2": null}, "Au": {"Vzz_1e21_V_per_m2": 7.6, "asymmetry": 0.0, "Vzz_axis": "along c", "isotope": "197Au", "quadrupole_coupling_size_MHz": 101, "highest_NQR_line_MHz": 50.3}, "P1": {"Vzz_1e21_V_per_m2": -2.98, "asymmetry": 0.0}, "P2": {"Vzz_1e21_V_per_m2": -0.45, "asymmetry": 0.37}}}, "structure": {"cell": {"a": 4.271, "c": 10.308}, "sites": [["La", "2g", 0, 0.5, 0.2476], ["Pt", "1a", 0, 0, 0], ["Pt", "1b", 0.5, 0.5, 0], ["Pt", "2g", 0, 0.5, 0.6562], ["Au", "1c", 0.5, 0.5, 0.5], ["P", "1d", 0, 0, 0.5], ["P", "2g", 0, 0.5, 0.878]], "relaxed_in": "r²SCAN", "starting_structure": "a guess, made by putting other elements into a known structure and scaling its cell"}, "ground_state": {"method": "r²SCAN", "program": "dft", "energy_above_hull_meV_per_atom": 178, "magnetic_order": "none"}, "notes_on_the_results": {"notes": ["In 10²¹ V/m², Vzz comes out as −3.65 (asymmetry 0.00) at Pt1, −2.43 (asymmetry 0.00) at Pt2 and −18.9 (asymmetry 0.80) at Pt3. That isn't given as a value, since it's what is left of large parts that cancel, on which our codes have disagreed.", "By Löwdin's projections in the DFT code, Au's d orbitals hold 9.67 electrons, and dxy + dx²−y² − (dxz + dyz)/2 − dz² is +0.03, with z along the axis of Vzz. These counts move charge from anions to cations, so they compare only between sites with like neighbours, and to about 0.03 electron. A positive imbalance makes Vzz more positive, but uneven p orbitals, which aren't counted, often outweigh it.", "The gradient at Au is less sure than the known error says. Those of linear gold(I) were 11 to 38% too small, and those of square-planar gold(III) up to 1.9 mm/s off, most of all where the measured one is near zero.", "At La, P1 and P2, a coarser mesh of k-points may change the gradient by up to a quarter, or by 0.04 × 10²¹ V/m² where it is small."]}, "run_times": {"this_property": ["r²SCAN single point with electric field gradients (10 atoms, 2,250 k-points): 2.6 min on 4 vCPUs (Intel Xeon).", "r²SCAN single point with electric field gradients on a coarser k-mesh as a check (10 atoms, 968 k-points): 68 s on 4 vCPUs (Intel Xeon).", "r²SCAN single point (10 atoms, 486 k-points): 73 s on 4 vCPUs (Intel Xeon).", "Together these used 20 vCPU-minutes."]}}